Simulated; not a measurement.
{"formula": "MgTa2Pd9", "space_group": "I4/mmm", "property": "optical response and colour of a metal", "method": {"name": "r²SCAN", "program": "dft", "known_error": "In our tests on 21 metals, its reflectance near 633 nm missed the measured one by 4 percentage points in the median, but by 19 to 28 in copper, TiN and AuAl₂, and in an earlier test by 38 in VN."}, "notes": ["The spectrum is that of independent particles, without local fields or spin–orbit coupling. The free electrons' damping isn't calculated, but taken as 0.1 eV. The transitions between bands are smeared by 0.1 eV, and their lifetimes, which would smooth peaks and dips, are left out.", "A reflectance is a flat surface's at normal incidence, and the colour is that of its mirror reflection in daylight. They and ε are means over polarisations. The film is free-standing and has that mean ε, and the sunlight is AM1.5G. The sphere is far smaller than the wavelength, and a value for a range is a mean over photon energy. The dip is the lowest clear local minimum from 390 to 750 nm, and its place is only rough.", "The lowest plasmon is taken as the first energy at which ε₁ rises through zero with an ε₂ under 2, or under 5 if that zero is sharp. The strongest peak of energy loss can lie far higher. Over 8 eV ε₁ often grazes zero, so the plasmon can be many eV wide, and another zero could have counted. Its energy hasn't been tested against measurement."], "caution": "The crystal's structure or ground state is in some doubt; see the notes after the results.", "structure": {"cell": {"a": 3.948, "c": 23.543}, "sites": [["Mg", "2a", 0, 0, 0], ["Ta", "4e", 0, 0, 0.3343], ["Pd", "2b", 0, 0, 0.5], ["Pd", "4d", 0, 0.5, 0.25], ["Pd", "4e", 0, 0, 0.1658], ["Pd", "8g", 0, 0.5, 0.0864]], "relaxed_in": "r²SCAN", "starting_structure": "a calculated one, made by putting other elements into a structure from the Materials Project or the Crystallography Open Database and relaxing it with the learned potential PET-OMat"}, "values": {"unscreened_plasma_energy_of_free_electrons_eV": 3.32, "least_unscreened_plasma_energy_over_polarisations_eV": 2.71, "polarisation_of_plasmon_and_onset": "across c", "lowest_plasmon_eV": 9.29, "interband_onset_eV": null, "reflectance_percent": {"450 nm": 56, "550 nm": 60, "633 nm": 57, "650 nm": 57}, "permittivity_at_633_nm": {"ε1": 8.4, "ε2": 30}, "dip_in_reflectance": {"wavelength_nm": 440, "reflectance_percent": 56}, "interband_ε2": {"0.5 eV": 35, "0.75 eV": 45, "1 eV": 40, "1.25 eV": 34, "1.5 eV": 32, "2 eV": 30, "3 eV": 27, "5 eV": 6.9}, "colour_CIELAB": {"L*": 81, "a*": -2, "b*": 1, "C*": 2}, "sunlight_absorbed_by_an_opaque_piece_percent": 41, "daylight_through_a_10_nm_film_percent": 13, "width_of_hyperbolic_range_eV": 0.0, "absorption_of_a_small_sphere_in_water_um2_per_um3": {"400 to 700 nm": 9.1, "700 to 1350 nm": 3.5}, "mean_interband_ε2_from_800_to_2500_nm": 37}, "ground_state": {"method": "r²SCAN", "program": "dft", "energy_above_hull_meV_per_atom": 51, "magnetic_order": "none"}, "notes_on_the_results": {"notes": ["The free electrons' plasma energy is 3.32 eV (3.6 across c and 2.7 along c). The plasmon is given for light polarised across c, where the crystal conducts best. That polarisation's ε₁ first rises through zero at 0.55 eV, but with an ε₂ of 35 that is too damped to count as a plasmon. The lowest zero that is sharp, or has little loss, is the plasmon at 9.29 eV.", "Up to 8 eV, the mean ε₂ of the transitions between bands has a local peak of 49 at 0.8 eV. For light polarised across c, the ε₂ of the transitions between bands is already over 1 at 0.3 eV, the lowest energy that is looked at, so no onset is given. A clear window, in which it stays under 1 just above the plasmon, is looked for only where the plasmon lies under 5 eV.", "At 633 nm, depending on the polarisation, it reflects 58% across c and 56% along c, a contrast of 2 points.", "The absorption of a small sphere of it in water has no strong, clear peak between 0.5 and 5 eV, but rises to 74 μm² per μm³ by 5 eV. The sphere's plasmon needs ε₁ near −3.5 and a small ε₂.", "From 2.31 eV to 2.99 eV, ε₁ is negative for one polarisation and positive for another, and that is the widest of several such stretches. But to count as hyperbolic it has to be larger in size than ε₂ in both, and no such range is 0.05 eV wide. Within that stretch it comes nearest at 2.68 eV, where ε is −3.5 + 26i across c and 4.0 + 20i along c.", "The remaining notes are on the crystal's structure and ground state.", "Another structure of this formula, one from Alexandria in space group P4/mmm, lies 36 meV per atom below the crystal."]}, "run_times": {"this_property": ["r²SCAN single point with independent-particle optics (12 atoms, 324 k-points, 162-point k-mesh for the optics, 211 bands, k·p interpolation between the k-points): 3.2 min on 4 vCPUs (AMD EPYC)."]}}